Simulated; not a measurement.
{"step": "TiBr4* + SiCl3* → TiBr3* + SiBrCl3*", "face": "C49-TiSi₂(021)", "about": "Part of a network of reactions for the thermal atomic layer deposition of TiSi2 on itself. The slab was cut from the crystal at rev-vdW-DF2's lattice (a = 3.537, b = 13.585, c = 3.572 Å), and is 8.6 Å thick, with its lowest 56% of atoms held and Si outermost. In rev-vdW-DF2 it had the lowest surface energy, by only 0.1%, of 34 endings of 9 low-index faces that aren't polar, each in its smallest cell, at chemical potentials midway between those of the film's equilibria with its two neighbouring solids. In rev-vdW-DF2's tests of this slab with Cl, CO and an adatom, a finer k-mesh than the energies' moved an energy of adsorption by up to 0.010 eV (0.7%), a wider cell (where the site was the same) by 0.01 eV (0.8%), and more held layers by 0.04 eV (3.3%), where the percentages are of those energies' mean size. By rev-vdW-DF2's static energies this ending would take up more Si even at the film's Si-poor limit, so a lone fragment here binds to a face that would probably be partly covered. The solid TiSi2 of a cycle's reactions is the usual form, against which this one's static energy is -0.015 eV an atom in rev-vdW-DF2. The film is taken to be this form of the crystal, though it may grow in another, or be amorphous.", "method": "Plane-wave PAW DFT in our DFT code. rev-vdW-DF2 made the structures and vibrations, from starts that learned potentials proposed, and r²SCAN+rVV10, optB88-vdW and RPBE are single points on those structures. optB88-vdW is close kin to rev-vdW-DF2, so their agreement shows little, and RPBE has no dispersion, so it binds large fragments too weakly. A star marks what is adsorbed. Each fragment is alone in its cell on a clean face, where a film that grows is crowded and rough. Energies are electronic, with no zero-point energy unless they say so. The slab is Ti30Si60, with its lowest 50 atoms held, in a cell of 1.36 nm² by 27.5 Å, with a dipole correction. Its k-mesh is 2×2 shifted for structures and 3×3 for energies, which are extrapolated from a Gaussian smearing of 0.2 eV. Each energy had a search for lower electronic states. rev-vdW-DF2's also tested for a magnet, and the other methods have spin only where it found one. Wavenumbers are with the slab held still, so by the reduced mass the stretch of a bond to one of its atoms is too low, by up to about half where that atom is much the lighter. Reactants and products are each at their lowest found, and apart, from runs that aren't among those timed here. For a metal complex that any cycle doses, a whole silane, H2, O2, O3 and N2O, that is only among the forms in which it lands from the gas. Atoms count as bonded within 1.22 times the sum of their covalent radii plus 0.1 Å, and hollows of different stacking aren't told apart.", "search": "The learned potential PET-MAD began 36 scans and 80 guesses with the bonds half made, and refined the lowest. Another learned potential climbed from 32 copies of the lowest tops. DFT tried 3 of the lowest paths, and a lower one may exist. Moves between sites and conformers are taken to be faster than the step. One calculator jumped between all these structures, which is the likely cause of any warning on its trajectory's energy.", "known_errors": ["Against 15 barriers of small molecules on Ru, Rh, Ir and NiAl, derived from measurements (three are those of functionals that match molecular beams, one of them RPBE), the mean absolute error was 0.41 eV (46% of the mean size) in rev-vdW-DF2, 0.50 (55%) in r²SCAN+rVV10, 0.35 (39%) in optB88-vdW and 0.16 (18%) in RPBE. On average rev-vdW-DF2 put the 7 from the gas 0.56 eV (77%) too low, the 5 splittings on the surface 0.29 eV (31%) too low and the 3 recombinations 0.28 eV (22%) too high. In rev-vdW-DF2, 29 differences between them of over 0.2 eV (0.87 on average) were 58% off, and 86% had the right sign. So rev-vdW-DF2 missed our pass mark (0.2 eV and 25%, with differences under 50% off and 85% right in sign). RPBE met it. Trends between faces are barely tested. No measured case had a halogen, a precursor or a large ligand, or was on Mo or a silicide.", "In all 26 whole reactions that were checked against tabulated enthalpies (of metal halides, carbonyls and RuO₄), all four methods put the way from the gaseous precursor to the film too far uphill, by a mean 1.6 to 1.9 eV a molecule (47% to 57% of the mean size). Their spread doesn't show this error, and how it's shared among the steps is unknown.", "A random 162 steps were searched again on PET-MAD alone, about three times as hard and from another seed. In rev-vdW-DF2 its top was over 0.1 eV lower (about 14% of a typical barrier) in 24, and that much higher in 11. Only 10 of the lower ones were converged saddles that lead to the products, and those were at most 0.5 eV lower.", "As a test of the program alone, VASP made r²SCAN+rVV10 single points on the same structures for 1099 steps of smaller fragments without spin. Its barriers differed from our DFT code's by a mean 0.004 eV (0.6% of their mean size), and by at most 0.03."], "outcome": "On the lowest proposed path DFT couldn't converge this step's saddle, so the barrier is only an estimate, which may be too high or too low. The top is no stationary point: DFT relaxed it with its reacting coordinates held where PET-MAD's path was highest, and with springs on any other bond within the adsorbate that was about to part. ", "reaction_energy_eV": {"rev-vdW-DF2": -0.23, "r²SCAN+rVV10": -0.31, "optB88-vdW": -0.14, "RPBE": 0.2, "range": "0.51 eV, 232% of their mean size (0.17 eV without RPBE)", "signs": "differ, but only by RPBE's"}, "in_rev-vdW-DF2": {"apart": {"TiBr4*": "no bond to the slab", "SiCl3*": "Si to 1 Si", "TiBr3*": "Ti to 2 Si and 2 Ti; Br to 2 Ti (×2)", "SiBrCl3*": "no bond to the slab"}, "at_the_top": {"bonds_to_the_slab_Å": {"Si7–Si(s)": [2.35]}, "own_bonds_Å": {"Ti1–Br2": 2.33, "Ti1–Br3": 2.34, "Ti1–Br4": 2.37, "Ti1–Br5": 2.35, "Cl6–Si7": 2.07, "Si7–Cl8": 2.07, "Si7–Cl9": 2.06}, "bader_charge_e": -0.41, "bader_charges_e": {"Ti1": 1.74, "Br2": -0.44, "Br3": -0.47, "Br4": -0.47, "Br5": -0.48, "Cl6": -0.73, "Si7": 1.91, "Cl8": -0.74, "Cl9": -0.73}, "work_function_eV": {"clean": 4.95, "with_it": 5.11}, "largest_move_of_a_slab_atom_Å": 0.2, "wavenumbers_cm-1": "4i 9 11 19 21 24 27 31 50 66 66 76 84 86 88 90 109 166 178 210 277 350 366 374 472 524 531", "structure_Å": "Ti1 0.00 0.00 3.75; Br2 -0.07 -0.19 6.07; Br3 1.14 1.96 3.16; Br4 1.15 -1.87 2.87; Br5 -2.19 0.04 2.91; Cl6 6.25 -6.23 2.76; Si7 5.31 -4.58 1.93; Cl8 6.38 -2.92 2.57; Cl9 3.45 -4.51 2.83; Si(s) 5.12 -4.77 -0.40"}}, "notes": ["TiBr4* is taken as it lands from the gas, with no full bond from its Ti to the slab. A form with one may be much lower, and may be the one in which it lands on another face.", "SiBrCl3* is taken as it lands from the gas, with no full bond from its Si to the slab. A form with one may be much lower, and may be the one in which it lands on another face.", "Past the top further bonds part, to give TiBr3* + SiBrCl2* + Cl*, so the path doesn't end at the equation's products, and any backward rate follows only from detailed balance.", "In r²SCAN+rVV10, optB88-vdW, RPBE the top lies below the reactants or the products, so the barrier is only the rise to the higher of those."], "doubts": ["Some of these results are doubtful; see the notes after them."], "notes_on_the_results": {"doubts": ["TiBr3* moves an atom of the slab by 1.33 Å, so it doesn't simply lie on the face as that was cut."]}, "run_times": ["a search for a fragment's poses with the learned potential PET-MAD (95 atoms): 540 s on 16 vCPUs (AMD EPYC).", "a search for a step's saddles with the learned potential PET-MAD (99 atoms): 4,367 s on 16 vCPUs (AMD EPYC).", "rev-vdW-DF2 search for a saddle and its ends in our DFT code, with the learned potential PET-MAD choosing the steps (99 atoms): 6,666 s on 16 vCPUs (AMD EPYC).", "rev-vdW-DF2 relaxation of a slab in our DFT code (90 atoms): 52 s on 16 vCPUs (Intel Xeon).", "rev-vdW-DF2 single point on a slab in our DFT code, with a search for lower electronic states, 3 runs (90 to 99 atoms): 22 to 530 s each on 16 vCPUs (AMD EPYC, Intel Xeon).", "r²SCAN+rVV10 single point on a slab in our DFT code, with a search for lower electronic states, 2 runs (90 to 99 atoms): 124 to 190 s each on 16 vCPUs (AMD EPYC, Intel Xeon).", "optB88-vdW single point on a slab in our DFT code, with a search for lower electronic states, 2 runs (90 to 99 atoms): 68 to 88 s each on 16 vCPUs (AMD EPYC, Intel Xeon).", "RPBE single point on a slab in our DFT code, with a search for lower electronic states, 2 runs (90 to 99 atoms): 38 to 65 s each on 16 vCPUs (AMD EPYC).", "searches for saddles and their ends with a learned potential, and not DFT (99 atoms): 33 s on one shared H100.", "rev-vdW-DF2 force constants of an adsorbate by finite differences in our DFT code, 2 runs (99 atoms): 541 to 640 s each on 16 vCPUs (Intel Xeon)."]}